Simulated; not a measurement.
{"formula": "TlFeCr2O8", "space_group": "C2/m", "property": "band gap", "method": {"name": "HSE06, without phonons or spin–orbit coupling, but for the values that name the coupling", "program": "dft", "known_error": "In our tests on 44 magnetic insulators of 3d metals, HSE06 missed the measured gap, mostly an edge of absorption, by 0.7 eV on average, and was usually too wide."}, "notes": ["Whether the gap is direct is judged in the zone of the magnetic cell, which is twice as large as the crystal's primitive cell and folds its bands.", "Excitations within a partly filled d shell can absorb light far below this gap.", "That is with the moments along c, and is only an estimate, since a magnet's band edges may be other states in the two methods.", "The remaining notes are on the crystal's structure and ground state.", "r²SCAN+U can choose the wrong magnetic order, or give one to a crystal that really has none."], "caution": "The crystal's structure or ground state is in some doubt; see the notes after the results.", "structure": {"cell": {"a": 8.698, "b": 5.509, "c": 7.824, "beta": 95.3}, "sites": [["Tl", "2a", 0, 0, 0], ["Fe", "2c", 0, 0, 0.5], ["Cr", "4i", 0.3746, 0, 0.7041], ["O", "4i", 0.2263, 0, 0.5592], ["O", "4i", 0.321, 0, 0.8943], ["O", "8j", 0.02, 0.2517, 0.3198]], "relaxed_in": "r²SCAN+U (U = 2.5 eV on Fe and 1 eV on Cr)", "starting_structure": "a calculated one from the Materials Project"}, "values": {"band_gap_eV": 2.95, "gap_type": "indirect, but nearly direct", "least_direct_gap_eV": 2.97, "band_gap_with_spin_orbit_eV": 2.94, "sizes_of_the_largest_moments_within_atomic_spheres_μB": {"Fe": 4.03}}, "ground_state": {"method": "r²SCAN+U", "program": "dft", "energy_above_hull_meV_per_atom": 0, "band_gap_eV": 2.24, "band_gap_with_spin_orbit_eV": 2.23, "magnetic_order": "antiferromagnetic"}, "notes_on_the_results": {"notes": ["The gap with spin–orbit coupling is HSE06's, less the 0.01 eV that the coupling takes from the gap in r²SCAN+U on this structure.", "The remaining notes are on the crystal's structure and ground state.", "Learned potentials relaxed some other structures of this formula and put them higher, and DFT didn't calculate them, so one may still be lower."]}, "run_times": {"this_property": ["HSE06 single point with band energies (24 atoms, 30 k-points, bands at 6 k-points, spin-polarised): 2.2 min on 16 vCPUs (Intel Xeon)."]}}